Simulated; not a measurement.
{"formula": "GdIr2Si2", "space_group": "P4/nmm", "property": "electric field gradients and quadrupole couplings", "method": {"name": "r²SCAN", "program": "dft", "known_error": "These runs use the DFT code's usual PAW data, as the ground state did."}, "notes": ["The gradients are for atoms at rest. Vzz is the tensor's principal value of largest size. A coupling is the size of eQVzz/h, for the isotope's tabulated quadrupole moment Q (Stone, IAEA, INDC(NDS)-0833, 2021). A site's number counts its element's sites in the structure's order.", "Spin–orbit coupling is left out, which can move the gradients at and beside Gd and Ir. In our tests it moved some heavy elements' by next to nothing, and Bi's in Bi₂Se₃ by over half.", "The gradient at Gd is less sure than the known error says: in our tests on three metals, Gd's was 0.4 to 1.6 times the measured one.", "The gradients are those of the magnetic state, whose order, uneven filling of the orbitals or slight distortion can give a site a gradient or an asymmetry that the structure's symmetry forbids. Where it makes a site's atoms differ, the largest is given. An NQR line leaves out the hyperfine field of that order, which would split it.", "The remaining notes are on the crystal's structure and ground state.", "r²SCAN can choose the wrong magnetic order in a metal."], "caution": "Some of these results are doubtful; see the notes after them.", "structure": {"origin_choice": 2, "cell": {"a": 4.126, "c": 9.828}, "sites": [["Gd", "2c", 0.25, 0.25, 0.2547], ["Ir", "2a", 0.75, 0.25, 0], ["Ir", "2c", 0.25, 0.25, 0.6281], ["Si", "2b", 0.75, 0.25, 0.5], ["Si", "2c", 0.25, 0.25, 0.87]], "relaxed_in": "r²SCAN", "starting_structure": "a calculated one from the Open Quantum Materials Database"}, "values": {"sites": {"Gd": {"Vzz_1e21_V_per_m2": 7.54, "asymmetry": 0.0, "isotope": "155Gd", "quadrupole_coupling_size_MHz": 232, "highest_NQR_line_MHz": 116}, "Ir1": {"Vzz_1e21_V_per_m2": 11.7, "asymmetry": 0.0, "Vzz_axis": "along c", "isotope": "191Ir", "quadrupole_coupling_size_MHz": 231, "highest_NQR_line_MHz": 115}, "Ir2": {"Vzz_1e21_V_per_m2": -1.77, "asymmetry": 0.0, "Vzz_axis": "along c (towards a neighbouring Si)", "isotope": "191Ir", "quadrupole_coupling_size_MHz": 35.0, "highest_NQR_line_MHz": 17.5}, "Si1": {"Vzz_1e21_V_per_m2": -1.82, "asymmetry": 0.0}, "Si2": {"Vzz_1e21_V_per_m2": -2.11, "asymmetry": 0.0}}}, "ground_state": {"method": "r²SCAN", "program": "dft", "energy_above_hull_meV_per_atom": 32, "magnetic_order": "antiferromagnetic"}, "notes_on_the_results": {"notes": ["At Ir2, a coarser mesh of k-points changes the gradient by 18%.", "By Löwdin's projections in the DFT code, Ir1's d orbitals hold 8.09 electrons, and dxy + dx²−y² − (dxz + dyz)/2 − dz² is −0.20, with z along the axis of Vzz; Ir2's d orbitals hold 8.14 electrons, and dxy + dx²−y² − (dxz + dyz)/2 − dz² is −0.02, with z along the axis of Vzz. These counts move charge from anions to cations, so they compare only between sites with like neighbours, and to about 0.03 electron. A positive imbalance makes Vzz more positive, but uneven p orbitals, which aren't counted, often outweigh it.", "The gradient at Ir1 and Ir2 is less sure than the known error says.", "At Gd, Si1 and Si2, a coarser mesh of k-points may change the gradient by up to a quarter, or by 0.04 × 10²¹ V/m² where it is small.", "The remaining notes are on the crystal's structure and ground state.", "The crystal lies 32 meV per atom above another structure of this formula, one from the Materials Project in space group I4/mmm."]}, "run_times": {"this_property": ["r²SCAN single point with electric field gradients (10 atoms, 2,352 k-points, spin-polarised): 2.6 min on 16 vCPUs (Intel Xeon).", "r²SCAN single point with electric field gradients on a coarser k-mesh as a check (10 atoms, 1,152 k-points, spin-polarised): 6.5 min on 4 vCPUs (Intel Xeon).", "r²SCAN single point (10 atoms, 576 k-points, spin-polarised): 31 s on 16 vCPUs (AMD EPYC).", "Together these used 75 vCPU-minutes."]}}